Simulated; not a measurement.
{"formula": "Co7NiSi16", "space_group": "Fm-3m", "property": "Bader charges", "method": {"name": "r²SCAN, with Bader's analysis of the density", "program": "our DFT code", "known_error": "In our tests on over 100 crystals, our DFT code's and VASP's mean charges of an element differed by 0.01 e in the median, and by about 0.3 e at most, in perchlorates, where our DFT code's match a calculation with all the electrons."}, "notes": ["A Bader charge is not an oxidation state: in a salt it's usually smaller, and in an alloy it also counts how the atoms share the space.", "Our own script averages the atoms' charges, and gives any maximum of the density on a bond between two like atoms of a non-metal or metalloid to those atoms.", "Electrons between the atoms, as in an electride, count as an atom's unless the density has a maximum there."], "values": {"mean_charges_e": {"Co": -1.13, "Ni": -1.11, "Si": 0.56}, "mean_basin_volumes_Å3": {"Co": 13.3, "Ni": 13.6, "Si": 12.2}}, "structure": {"cell": {"a": 10.639}, "sites": [["Co", "4a", 0, 0, 0], ["Co", "24d", 0, 0.25, 0.25], ["Ni", "4b", 0.5, 0.5, 0.5], ["Si", "32f", 0.1248, 0.1248, 0.1248], ["Si", "32f", 0.3737, 0.3737, 0.3737]], "relaxed_in": "r²SCAN", "starting_structure": "an ordered model of a disordered alloy, made by putting other elements into a structure from the Materials Project or the Crystallography Open Database and relaxing it with the learned potential PET-OMat"}, "ground_state": {"method": "r²SCAN", "program": "our DFT code", "energy_above_hull_meV_per_atom": 0, "magnetic_order": "none"}, "run_times": {"this_property": ["Our DFT code, r²SCAN single point with Bader charges (24 atoms, 9×9×9 k-mesh): 26 s on 16 vCPUs (AMD EPYC)."]}}